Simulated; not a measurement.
{"formula": "C14H14Cl2N2O4", "space_group": "P-1", "property": "effective masses", "method": {"name": "r²SCAN+rVV10 without spin–orbit coupling or phonons, as the bare bands' conductivity masses, averaged over each edge's carriers at 300 K", "program": "The DFT code and BoltzTraP2 26.3.1", "known_error": "We have no test on crystals of molecules or on bands as narrow as its electrons', whose masses depend strongly on the functional, and whose real carriers often hop as small polarons."}, "notes": ["A carrier's mass is the harmonic mean over directions.", "The distance to the next band is the least at one k-point, among the states within 0.1 eV of the edge.", "A density-of-states mass gives the effective density of states at 300 K, and can lie under the conductivity mass where a band isn't parabolic.", "Values are capped at 50 mₑ. A heavier mass is only rough, and the interpolation's noise can make it far too light.", "Coordinates of k are in the reciprocal axes of the conventional cell.", "The remaining notes are on the crystal's structure and ground state.", "In a crystal of molecules, the gap in r²SCAN+rVV10 was typically 35 to 45% narrower than by G₀W₀ in our tests."], "caution": "The crystal's structure or ground state is in some doubt; see the notes after the results.", "structure": {"cell": {"a": 4.746, "b": 9.518, "c": 16.595, "alpha": 105.3, "beta": 96.33, "gamma": 92.22}, "sites": [["C", "2i", 0.0135, 0.1938, 0.3446], ["C", "2i", 0.0154, 0.8705, 0.8803], ["C", "2i", 0.0554, 0.2823, 0.496], ["C", "2i", 0.0165, 0.6956, 0.255], ["C", "2i", 0.1362, 0.2919, 0.4194], ["C", "2i", 0.1475, 0.2195, 0.2708], ["C", "2i", 0.1517, 0.8256, 0.5041], ["C", "2i", 0.1935, 0.9135, 0.6557], ["C", "2i", 0.2286, 0.6075, 0.2912], ["C", "2i", 0.2766, 0.9224, 0.5793], ["C", "2i", 0.3041, 0.3727, 0.3073], ["C", "2i", 0.3552, 0.3954, 0.4025], ["C", "2i", 0.4052, 0.7494, 0.9419], ["C", "2i", 0.4503, 0.245, 0.971], ["H", "2i", -0.1206, 0.6259, 0.2012], ["H", "2i", 0.1167, 0.2529, 0.6976], ["H", "2i", 0.1537, 0.3565, 0.5548], ["H", "2i", 0.1992, 0.7163, 0.8015], ["H", "2i", 0.1861, 0.9201, 1.0041], ["H", "2i", 0.218, 0.8344, 0.445], ["H", "2i", 0.2876, 0.9896, 0.7143], ["H", "2i", 0.3054, 0.1401, 0.2527], ["H", "2i", 0.339, 0.5094, 0.4361], ["H", "2i", 0.3468, 0.1367, 0.9404], ["H", "2i", 0.4384, 1.0054, 0.5785], ["H", "2i", 0.3902, 0.7326, 0.0675], ["H", "2i", 0.497, 0.3862, 0.2795], ["H", "2i", 0.4294, 0.6329, 0.5799], ["O", "2i", 0.1097, 0.4749, 0.2853], ["O", "2i", 0.1705, 0.0424, 0.103], ["O", "2i", 0.4537, 0.6619, 0.8775], ["O", "2i", 0.5301, 0.3511, 0.6782], ["N", "2i", 0.0508, 0.7911, 0.8031], ["N", "2i", 0.211, 0.853, 0.9457], ["Cl", "2i", 0.1929, 0.3747, 0.9741], ["Cl", "2i", 0.1906, 0.8348, 0.2215]], "relaxed_in": "r²SCAN+rVV10", "starting_structure": "a measured one from the Crystallography Open Database"}, "values": {"electron_mass_mₑ": 26, "electron_masses_by_direction_mₑ": {"along a": 12, "at 3° from b": 41, "normal to the ab plane": "over 50"}, "electron_density_of_states_mass_mₑ": 11, "effective_density_of_conduction_states_at_300_K_per_cm3": 9.4e+20, "conduction_bottom_at": "near k = (0.42, 0.23, −0.68)", "distance_to_the_next_conduction_band_eV": 0.01, "hole_mass_mₑ": 2.7, "hole_masses_by_direction_mₑ": {"at 4° from a": 1.1, "along b": 6.0, "normal to the ab plane": "over 50"}, "hole_density_of_states_mass_mₑ": 3.0, "effective_density_of_valence_states_at_300_K_per_cm3": 1.3e+20, "valence_top_at": "zone-boundary point k = (0.5, 0, 0)", "distance_to_the_next_valence_band_eV": 0.15}, "ground_state": {"method": "r²SCAN+rVV10", "program": "dft", "energy_above_hull_meV_per_atom": 246, "magnetic_order": "none"}, "notes_on_the_results": {"notes": ["Electrons, whose edge lies at a point near k = (0.42, 0.23, −0.68): 12.1 mₑ along a, 40.7 at 3° from b and 120 normal to the ab plane, with a harmonic mean of 25.9. Their density-of-states mass, with all bands and valleys, is 11.2 mₑ. At the edge's own wavevector, the next band lies 0.09 eV higher. Among the states within 0.1 eV of the edge, that vertical distance falls to about 0.01 eV.", "Holes, whose edge lies at the zone-boundary point k = (0.5, 0, 0): 1.07 mₑ at 4° from a, 6.01 along b and 410 normal to the ab plane, with a harmonic mean of 2.71. Their density-of-states mass, with all bands and valleys, is 2.99 mₑ. At the edge's own wavevector, the next band lies 0.23 eV lower. Among the states within 0.1 eV of the edge, that vertical distance falls to about 0.15 eV.", "The remaining notes are on the crystal's structure and ground state.", "The crystal's relaxation moved far from the starting structure.", "Its volume ends 7% smaller than in the measured structure from which it began. The calculation leaves out thermal and zero-point expansion."]}, "run_times": {"this_property": ["r²SCAN+rVV10 single point with band energies, 5 runs (72 atoms, 20 k-points): from 12 s (bands at 1 k-point) to 89 s (bands at 320 k-points) on 16 vCPUs, summing to 4.6 min.", "BoltzTraP2, band interpolation and Boltzmann transport (72 atoms, 8 bands, 257 irreducible k-points): 3 s on 4 vCPUs (Intel Xeon).", "Together these used 74 vCPU-minutes."]}}